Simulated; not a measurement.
{"formula": "TiAs2O7", "space_group": "P2_1/c", "property": "lattice thermal conductivity", "of": {"temperature_K": 600}, "method": {"name": "the phonons' Boltzmann equation with three-phonon, four-phonon and isotope scattering, and wave-like tunnelling between branches, on forces from r²SCAN", "program": "The DFT code, phono3py 4.13 and FourPhonon 1.3, with our own scripts for the force constants", "known_error": "In our test of r²SCAN near 300 K on 7 crystals with such strongly damped phonons, it was typically a factor of 1.4 from the measured value, and mostly too low."}, "notes": ["The conductivity is a mean over directions, for the perfect lattice as it is at 0 K, whether or not that survives to this temperature.", "The force constants were fitted to the forces in 70 randomly displaced supercells, with Born charges found by perturbation theory with r²SCAN.", "The strongest bonds set the cubic forces' share, which says little of a loosely held atom.", "The carriers' medians are weighted by the heat that each mode carries, and that of the free path needn't be the product of the other two. These medians follow whichever modes still carry the heat, so more scattering can raise them.", "Branches are counted from the lowest at each wavevector.", "The phonons' mesh has 105 wavevectors, and a listed mode's share of the heat is that of all its equivalent wavevectors together. The modes nearest Γ also stand for the longer waves that the mesh misses, so their shares, and those of the lowest frequencies, depend on the mesh. The four-phonon rates are sampled at random, so the lifetime and share of a mode that is scattered mostly that way can be far off.", "Tunnelling between branches is in the conductivity, and is left out of the shares of the heat and of the medians.", "An element's sites are numbered in the order in which the structure lists them.", "Wavevectors q are in the reciprocal axes of the conventional cell.", "The remaining notes are on the crystal's structure and ground state.", "In a wide-gap oxide of Ti, V, Nb, Ta, Mo or W, the gap in r²SCAN is typically 0 to 15% below the measured edge of absorption, by our tests."], "caution": "Some of these results are doubtful; see the notes after them.", "values": {"conductivity_W_per_m_K": 1.7, "conductivity_by_axis_W_per_m_K": {"a": 2.0, "b": 1.6, "c": 1.6}, "isotopically_pure_conductivity_W_per_m_K": 1.7, "conductivity_in_100_nm_grains_W_per_m_K": 1.6, "conductivity_by_axis_within_one_100_nm_grain_W_per_m_K": {"a": 1.9, "b": 1.5, "c": 1.5}, "frequency_below_which_heat_is_carried_in_100_nm_grains_cm-1": {"50%": 70, "90%": 298}, "percent_of_heat_by_the_lowest_three_branches_in_100_nm_grains": 47, "lattice_thermal_diffusivity_mm2_per_s": 0.65, "isochoric_heat_capacity_MJ_per_m3_K": 2.7, "heat_carriers": {"median_free_path_nm": 4.9, "median_speed_km_per_s": 2.5, "median_lifetime_ps": 2.1, "percent_of_heat_capacity_that_carries_half_the_heat": 0.71}, "frequency_below_which_heat_is_carried_cm-1": {"50%": 55, "90%": 270}, "percent_of_heat_by_frequency_cm-1": {"0 to 50": 45, "50 to 100": 22, "100 to 150": 12, "150 to 200": 5, "200 to 250": 4, "250 to 300": 3, "300 to 350": 2, "350 to 400": 2, "over 400": 5}, "percent_of_heat_by_branch": {"1": 25, "2": 17, "3": 12, "4": 3, "5": 3, "6": 2, "7 to 120": 37}, "modes_that_carry_the_most_heat": [{"branch": 1, "at": "q = (0, 1/3, 0)", "equivalent_wavevectors": 2, "frequency_cm-1": 27, "speed_km_per_s": 3.0, "lifetime_ps": 20, "percent_of_heat": 5.9}, {"branch": 1, "at": "q = (1/7, 0, −1/5)", "equivalent_wavevectors": 2, "frequency_cm-1": 28, "speed_km_per_s": 2.9, "lifetime_ps": 18, "percent_of_heat": 4.6}, {"branch": 1, "at": "q = (0, 0, 1/5)", "equivalent_wavevectors": 2, "frequency_cm-1": 22, "speed_km_per_s": 2.7, "lifetime_ps": 21, "percent_of_heat": 4.1}, {"branch": 2, "at": "q = (1/7, 0, −1/5)", "equivalent_wavevectors": 2, "frequency_cm-1": 33, "speed_km_per_s": 3.5, "lifetime_ps": 9.5, "percent_of_heat": 3.7}, {"branch": 3, "at": "q = (0, 0, 1/5)", "equivalent_wavevectors": 2, "frequency_cm-1": 37, "speed_km_per_s": 4.3, "lifetime_ps": 6.7, "percent_of_heat": 3.3}, {"branch": 2, "at": "q = (0, 1/3, 0)", "equivalent_wavevectors": 2, "frequency_cm-1": 31, "speed_km_per_s": 3.3, "lifetime_ps": 8.4, "percent_of_heat": 2.8}, {"branch": 2, "at": "q = (1/7, 1/3, −1/5)", "equivalent_wavevectors": 4, "frequency_cm-1": 38, "speed_km_per_s": 2.5, "lifetime_ps": 7.4, "percent_of_heat": 2.5}, {"branch": 1, "at": "q = (1/7, 0, 0)", "equivalent_wavevectors": 2, "frequency_cm-1": 37, "speed_km_per_s": 3.2, "lifetime_ps": 8.0, "percent_of_heat": 2.5}], "heat_capacity_weighted_anharmonic_linewidth_percent_of_frequency": 5.7, "that_linewidth_without_four_phonon_scattering_percent": 3.7, "cubic_forces_at_classical_thermal_displacements_percent_of_harmonic": 21, "four_phonon_percent_of_heat_carrying_phonons_scattering": 31, "tunnelling_percent_of_conductivity": 49}, "structure": {"cell": {"a": 5.129, "b": 12.952, "c": 9.63, "beta": 120.93}, "sites": [["Ti", "4e", 0.1394, 0.1535, 0.3454], ["As", "4e", 0.2678, 0.6893, 0.5608], ["As", "4e", 0.3779, 0.0157, 0.6901], ["O", "4e", 0.031, 0.1802, 0.1261], ["O", "4e", 0.1399, 0.5344, 0.2414], ["O", "4e", 0.1832, 0.7417, 0.1787], ["O", "4e", 0.2232, 0.1151, 0.5627], ["O", "4e", 0.3153, 0.5622, 0.6305], ["O", "4e", 0.4087, 0.2252, 0.9265], ["O", "4e", 0.4819, 0.0727, 0.3796]], "relaxed_in": "r²SCAN", "starting_structure": "a measured one from the Crystallography Open Database"}, "ground_state": {"method": "r²SCAN", "program": "dft", "energy_above_hull_meV_per_atom": 0, "magnetic_order": "none"}, "notes_on_the_results": {"notes": ["The conductivity would be 35% higher without four-phonon scattering, and unchanged in the relaxation-time approximation.", "Our own correction for the longest sound waves, which phono3py's mesh samples poorly, gives 9% of the conductivity.", "The grains' walls are taken to scatter every phonon. The conductivity in grains includes 0.86 W/(m K) of tunnelling, which was calculated again with the walls' scattering added to the modes' widths. The values by axis within one grain include tunnelling.", "Tunnelling isn't calculated again for the mean values without four-phonon scattering and with one isotope of each element, but is held at 0.86 W/(m K).", "By the fitted force constants, the lowest optical mode at Γ is 57 cm⁻¹, with 70% of its kinetic energy on O (27% on O2 and 18% on O4) and 21% on As (12% on As1); and the lowest mode of the waves that double the cell, at q = (0, 1/2, 0), is 39 cm⁻¹, with 47% of its kinetic energy on As (24% on As1 and 22% on As2), 39% on O and 15% on Ti. Under 40 cm⁻¹ the fit can be off by tens of cm⁻¹, and can hide a weak instability. A mode can be low because its atoms are heavy, so these shares needn't show which atom is held most loosely.", "At 600 K its phonons are strongly damped. Heat then also shifts their frequencies, which is left out, and can change the value by a third or more.", "A separate calculation of its harmonic spectrum, by frozen waves, found no imaginary mode at its own wavevectors."]}, "run_times": {"this_property": ["Drawing of randomly displaced supercells: 6 s on 4 vCPUs (AMD EPYC).", "r²SCAN single point, 74 runs: from 9 s (120 atoms, 2 k-points) to 78 s (200 atoms, 6 k-points) on 16 vCPUs, summing to 29 min.", "r²SCAN DFPT permittivity and Born charges with their ground state (40 atoms, 24 k-points, further k-points of its own for the field's response): 34 s on 16 vCPUs (AMD EPYC).", "phono3py and FourPhonon, phonon Boltzmann transport with three-phonon scattering and randomly sampled four-phonon processes, after a fit of force constants to given forces (40 atoms, 105 three-phonon q-points): 15 min on 16 vCPUs (Intel Xeon).", "Together these used 12 vCPU-hours."]}}